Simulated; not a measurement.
{"formula": "Bi14Mo5O36", "space_group": "C2", "property": "point defect", "of": {"defect": "Nb on Mo's site", "site": ["Mo", "4c", 0.1611, 0.5157, 0.9007]}, "method": {"name": "DD-RSH-CAM supercell at one k-point, with the atoms held where r²SCAN left them after a search in PBEsol, and corrected for its size", "program": "VASP 6.6.1, with our DFT code for the band gap and the permittivities, and pydefect 0.10.1 for the correction", "known_error": "Four deep acceptors' levels were 0.4 to 1.2 eV deeper than measured."}, "notes": ["Charges from +1 to −1 were calculated, in a supercell of 110 atoms whose images lie 10.4 Å apart. There, at one mean-value k-point, away from Γ, VASP relaxed nine defect structures with PBEsol, and then, with r²SCAN, the best at each charge that the defect held. A relaxation stops, often at its first step in the second functional, once it is predicted to gain under 4 meV more in the first or 8 meV in the second, and that gain is counted. One that runs out of steps may have up to 50 meV left. The size correction (after Kumagai and Oba) uses a static permittivity of 28 to 43 by axis. Of three sites it is on the one that is lowest at a charge of −1, by 0.29 and 0.31 eV in PBEsol. Its other charges were started only there, and on another site its levels may differ.", "Where Nb has a partly filled d or f shell, its levels are less sure, since its structures and spins are r²SCAN's, and a hybrid too can misplace such a shell.", "This Nb has no valence electron left to give once the defect's charge is −1, so at +1 the further holes are on the host's atoms, some of which may have formed a new bond. Only the nearest neighbours are listed, so longer bonds may be left out."], "caution": "Some of these results are doubtful; see the notes after them.", "values": {"host_band_gap_eV": 4.31, "stable_charges": null, "transition_levels": [{"charges": "+1/-1", "above_valence_band_eV": null, "below_conduction_band_eV": null}]}, "structure": {"cell": {"a": 34.482, "b": 5.665, "c": 8.664, "beta": 99.48}, "sites": [["Bi", "4c", 0.0263, 0, 0.327], ["Bi", "4c", 0.0518, 0.5, 0.6067], ["Bi", "4c", 0.1049, 0.4772, 0.2676], ["Bi", "4c", 0.1301, 0.9735, 0.557], ["Bi", "4c", 0.1805, 0.0077, 0.2252], ["Bi", "4c", 0.2101, 0.5616, 0.5322], ["Bi", "4c", 0.2414, 0.0032, 0.8111], ["Mo", "2a", 0, 0.4906, 0], ["Mo", "4c", 0.0813, 0.9862, 0.94], ["Mo", "4c", 0.1611, 0.5157, 0.9007], ["O", "2b", 0, 0.2136, 0.5], ["O", "2b", 0, 0.7106, 0.5], ["O", "4c", 0.0137, 0.3199, 0.8451], ["O", "4c", 0.0393, 0.6707, 0.0896], ["O", "4c", 0.0451, 0.8552, 0.7942], ["O", "4c", 0.0683, 0.1389, 0.1049], ["O", "4c", 0.0733, 0.2666, 0.4287], ["O", "4c", 0.0764, 0.7555, 0.4466], ["O", "4c", 0.1052, 0.1895, 0.8351], ["O", "4c", 0.1181, 0.7768, 0.0165], ["O", "4c", 0.1282, 0.6139, 0.7291], ["O", "4c", 0.1497, 0.2128, 0.3777], ["O", "4c", 0.1525, 0.7272, 0.3924], ["O", "4c", 0.1559, 0.3711, 0.0839], ["O", "4c", 0.1918, 0.3157, 0.819], ["O", "4c", 0.195, 0.7467, 0.9577], ["O", "4c", 0.198, 0.9095, 0.6251], ["O", "4c", 0.2317, 0.7313, 0.3422], ["O", "4c", 0.2329, 0.2142, 0.3064]], "relaxed_in": "r²SCAN", "starting_structure": "a calculated one from the Materials Project"}, "ground_state": {"method": "r²SCAN", "program": "our DFT code", "energy_above_hull_meV_per_atom": 1, "magnetic_order": "none"}, "notes_on_the_results": {"notes": ["VASP then ran DD-RSH-CAM on four of the defect's structures and on the perfect cell, with the atoms held. Those are the states that were stable in r²SCAN or might become so, and the hybrid hasn't tested any other charge. The valence-band top is the perfect cell's highest level, moved by r²SCAN's step from its k-point to the true top, and the gap of 4.3 eV is DD-RSH-CAM's by our DFT code. These values leave out spin–orbit coupling, which narrows the ground state's gap by 0.10 eV. DD-RSH-CAM's share of exact exchange falls from 100% at short range to 19% at long range, which is the inverse of the crystal's electronic permittivity, and is half way between at 0.4 Å. Where a band edge is made of d levels whose shell isn't full, DD-RSH-CAM's gap can be far too wide: by 1 to 3 eV in the monoxides from MnO to NiO (Liu et al., 2020, J. Phys.: Condens. Matter 32, 015502). In our tests it is 0.7 eV too wide in TiO₂, whose shell is empty, and in LiCoO₂, whose cobalt has no moment, it is 6.5 eV where HSE06 gives 4.2.", "The study in r²SCAN has these doubts. At a charge of +1, but for the move of the valence-band top to HSE06's, holes are bound hardly more deeply than in the perfect crystal, if at all, and may lie on the host. So that charge isn't counted. Whether a charge more positive than −1 is stable isn't known, since that turns on an energy that this method can't give. The hybrid ran only on its structures, so a level beside a charge of +1 isn't settled here either.", "As the Fermi level rises through the gap, the defect's charge seems to go from +1 to −1. (+1/−1) isn't settled, and came out 1.20 eV above the valence-band top and 3.11 eV below the conduction-band bottom. It takes more than one electron at once (negative U), and there the charge 0 lies 0.13 eV higher.", "Counting from the valence-band top, the study from r²SCAN's energies, in HSE06's gap of 3.6 eV, has (+1/−1) at 0.90 eV. That puts (+1/−1) 2.73 eV below HSE06's conduction-band bottom. Not all of that study's levels are settled.", "At a charge of −1, it has 4 O at 1.88 to 1.95 Å, where Mo had 4 O at 1.77 to 1.82 Å. At a charge of +1, it has 5 O at 1.88 to 2.25 Å, where Mo had 5 O at 1.77 to 2.43 Å, and 2 O atoms have moved 0.8 Å off their sites.", "At a charge of +1, DD-RSH-CAM leaves a force of 1.3 eV/Å, net of any in the perfect cell, on an atom, so that state might gain up to some tenths of an eV by relaxing.", "The remaining notes are on the crystal's structure and ground state.", "Without spin–orbit coupling, a wide gap in r²SCAN of an oxide of Bi is typically within about 10% of the measured edge of absorption."]}, "run_times": {"this_property": ["Our DFT code, r²SCAN DFPT permittivity and Born charges with their ground state (55 atoms, 25 k-points, further k-points of its own for the field's response): 1.9 min on 16 vCPUs (AMD EPYC).", "Our DFT code, RPA@r²SCAN dielectric matrix at one q-point with its ground state (55 atoms, 3 k-points, 3,482 empty bands, 100 eV screening cutoff): 12 min on 16 vCPUs (AMD EPYC).", "Our DFT code, DD-RSH-CAM single point (55 atoms, 15 k-points): 9.0 min on 32 vCPUs (AMD EPYC).", "Our DFT code, DD-RSH-CAM's screened stand-in single point with band energies (55 atoms, 15 k-points, bands at 6 k-points): 14 min on 32 vCPUs (AMD EPYC).", "Our DFT code, r²SCAN single point (55 atoms, 60 k-points): 52 s on 16 vCPUs (AMD EPYC).", "Our DFT code, HSE06 single point with band energies (55 atoms, 15 k-points, bands at 6 k-points): 11 min on 32 vCPUs (AMD EPYC).", "Our DFT code, r²SCAN single point with band energies (55 atoms, 25 k-points, bands at 4 k-points): 28 s on 16 vCPUs (AMD EPYC).", "Our DFT code, r²SCAN DFPT Γ-point phonons, permittivity and Born charges with their ground state (55 atoms, 25 k-points, further k-points of its own for the field's response): 16 min on 16 vCPUs (AMD EPYC).", "pydefect, finite-size charge corrections, 20 runs: 2 to 6 s each on 4 vCPUs, summing to 67 s.", "Its runs, timed or not, include those on the perfect crystal, and the semilocal search for the defect's structures."]}}